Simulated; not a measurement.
{"formula": "Y2CoAu", "space_group": "P4/mmm", "property": "optical response and colour of a metal", "method": {"name": "r²SCAN", "program": "dft", "known_error": "In our tests on 21 metals, its reflectance near 633 nm missed the measured one by 4 percentage points in the median, but by 19 to 28 in copper, TiN and AuAl₂, and in an earlier test by 38 in VN."}, "notes": ["The spectrum is that of independent particles, without local fields or spin–orbit coupling. The free electrons' damping isn't calculated, but taken as 0.1 eV. The transitions between bands are smeared by 0.1 eV, and their lifetimes, which would smooth peaks and dips, are left out.", "A reflectance is a flat surface's at normal incidence, and the colour is that of its mirror reflection in daylight. They and ε are means over polarisations. The film is free-standing and has that mean ε, and the sunlight is AM1.5G. The sphere is far smaller than the wavelength, and a value for a range is a mean over photon energy. The dip is the lowest clear local minimum from 390 to 750 nm, and its place is only rough.", "r²SCAN puts the filled d bands of Au too high, so any transitions from them begin too low, in a true metal by some tenths of an eV. These are the figures of the magnetic order that is given, and can change much with that order. The plasma energy and colour can be far off if the moments are false.", "The lowest plasmon is taken as the first energy at which ε₁ rises through zero with an ε₂ under 2, or under 5 if that zero is sharp. The strongest peak of energy loss can lie far higher. Over 8 eV ε₁ often grazes zero, so the plasmon can be many eV wide, and another zero could have counted. Its energy hasn't been tested against measurement.", "The remaining notes are on the crystal's structure and ground state.", "r²SCAN puts the magnetic metals Cr, Fe and Co too low in energy beside many of their compounds, so one that has been made can seem unstable, most of all where that element is among its competing phases.", "r²SCAN can give a metal moments that are too large, or that the real one lacks, and can choose the wrong order."], "caution": "The crystal's structure or ground state is in some doubt; see the notes after the results.", "values": {"unscreened_plasma_energy_of_free_electrons_eV": 4.07, "least_unscreened_plasma_energy_over_polarisations_eV": 2.27, "polarisation_of_plasmon_and_onset": "across c", "lowest_plasmon_eV": 12.05, "interband_onset_eV": null, "reflectance_percent": {"450 nm": 41, "550 nm": 45, "633 nm": 45, "650 nm": 45}, "permittivity_at_633_nm": {"ε1": 1.4, "ε2": 12}, "dip_in_reflectance": {"wavelength_nm": 420, "reflectance_percent": 38}, "interband_ε2": {"0.5 eV": 34, "0.75 eV": 24, "1 eV": 36, "1.25 eV": 18, "1.5 eV": 14, "2 eV": 13, "3 eV": 10, "5 eV": 8.8}, "colour_CIELAB": {"L*": 73, "a*": -1, "b*": 6, "C*": 6}, "sunlight_absorbed_by_an_opaque_piece_percent": 46, "daylight_through_a_10_nm_film_percent": 35, "width_of_hyperbolic_range_eV": 0.0, "absorption_of_a_small_sphere_in_water_um2_per_um3": {"400 to 700 nm": 20, "700 to 1350 nm": 8.5}, "mean_interband_ε2_from_800_to_2500_nm": 25}, "structure": {"cell": {"a": 3.474, "c": 7.074}, "sites": [["Y", "2g", 0, 0, 0.2353], ["Co", "1c", 0.5, 0.5, 0], ["Au", "1d", 0.5, 0.5, 0.5]], "relaxed_in": "r²SCAN", "starting_structure": "a calculated one from the Alexandria database"}, "ground_state": {"method": "r²SCAN", "program": "dft", "energy_above_hull_meV_per_atom": 35, "magnetic_order": "antiferromagnetic"}, "notes_on_the_results": {"notes": ["The free electrons' plasma energy is 4.07 eV (4.7 across c and 2.3 along c). The plasmon is given for light polarised across c, where the crystal conducts best. That polarisation's ε₁ first rises through zero at 1.42 eV, but with an ε₂ of 11 that is too damped to count as a plasmon. The lowest zero that is sharp, or has little loss, is the plasmon at 12.05 eV.", "Up to 8 eV, the mean ε₂ of the transitions between bands has a local peak of 38 at 1.0 eV. For light polarised across c, the ε₂ of the transitions between bands is already over 1 at 0.3 eV, the lowest energy that is looked at, so no onset is given. A clear window, in which it stays under 1 just above the plasmon, is looked for only where the plasmon lies under 5 eV.", "At 633 nm, by axis, ε is 3.1 + 12i across c and −2.2 + 12i along c. Depending on the polarisation, it reflects 42% across c and 50% along c, a contrast of 8 points.", "The absorption of a small sphere of it in water has no strong, clear peak between 0.5 and 5 eV, but rises to 57 μm² per μm³ by 5 eV. The sphere's plasmon needs ε₁ near −3.5 and a small ε₂.", "From 1.42 eV to 2.67 eV, ε₁ is negative for one polarisation and positive for another, and that is the widest of several such stretches. But to count as hyperbolic it has to be larger in size than ε₂ in both, and no such range is 0.05 eV wide. Within that stretch it comes nearest at 2.56 eV, where ε is 2.5 + 11i across c and −1.9 + 8.2i along c.", "The remaining notes are on the crystal's structure and ground state.", "Against the structure on which the magnetic orders were first compared, the lowest one's relaxation strains the crystal by up to 1.9%."]}, "run_times": {"this_property": ["r²SCAN single point with independent-particle optics (8 atoms, 1,200 k-points, 300-point k-mesh for the optics, 139 bands, k·p interpolation between the k-points, spin-polarised): 63 s on 16 vCPUs (AMD EPYC)."]}}